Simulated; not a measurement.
{"material": "amorphous SiO₂/largely crystalline HfO₂ with an oxide layer of 75% Ca and 25% Ra", "family": "dipole layers between amorphous silica and largely crystalline hafnia", "design": {"dopant": "Ca", "codopant": "Ra", "share": 25}, "added_cations_1e14_per_cm2": {"Ca": 5.44, "Ra": 1.81}, "method": "Learned potentials made this structure. NEP89 quenched the two films, and PET-MAD relaxed them, and then, with every mass set to 25 u, melted the middle of the stack at 5000 K, held it at 3200 K for 4.5 ps, cooled it to 1400 K in 9 ps and then to 100 K, and relaxed it. r²SCAN at 500 eV (PAW, Γ point, dipole correction) then relaxed it for up to 12 steps, towards 0.12 eV/Å. Atoms tagged 0 stayed where the potentials put them, and those tagged 2 moved as one body. The undoped stacks' and crystalline oxides' values were calculated beforehand in the DFT code, with the same PAW files. A threshold shift is the vacuum step of a blank, which is the same stack with a layer of HfO₂, less this stack's.", "check_against_measurements": "This method missed its check: for six elements, differences between mean shifts were 0.32 V off, where 0.25 was allowed and predicting no change gives 0.44. That supports a large change's direction, and not its size. The other quantities are unchecked. No measured shift was compared for Ca. No measured shift was compared for Ra.", "limits": "There is no silicon channel, gate metal or fixed charge, and the layer was put at the interface by hand. The potentials have no explicit long-range electrostatics. PET-MAD's energies favour large dipoles more than r²SCAN's do, so it probably exaggerates differences between layers. The slab's free faces can set its gap. The melt's height is fixed by an assumed volume for each oxide, which the added thickness mostly repeats.", "note": "This is one small glass. Its step scatters from glass to glass by 0.6 to 1.2 V, depending on the layer, so only the mean of many is a prediction. A state's shares are as the DFT code divides it among the atoms, and another division would give other shares.", "zero_of_the_shifts": "The blank only adds HfO₂ to HfO₂, which should shift nothing, yet its vacuum step lies 0.26 ± 0.05 V from that of the stack with no layer, for an unknown cause. So the zero of these shifts is unsure by about that much, and those from the blank were mostly more negative than the measured ones.", "threshold_shift_of_all_cells_V": {"mean": -1.107, "standard_error": 0.083, "cells": 127, "mean_from_the_stack_with_no_layer": -0.846}, "r2SCAN": {"vacuum_step_hafnia_less_silica_eV": -0.859, "slab_gap_eV": 3.934, "highest_filled_state_shares": {"O": 0.95, "Si": 0.0, "Hf": 0.05, "Ca": 0.0, "Ra": 0.0}, "lowest_empty_state_shares": {"O": 0.56, "Si": 0.03, "Hf": 0.11, "Ca": 0.18, "Ra": 0.12}, "threshold_shift_V": -0.998, "largest_force_left_eV_per_angstrom": 0.096, "dopants": {"Ca": {"effective_coordination_number": 4.89, "oxygen_bond_angstrom": 2.34, "share_of_its_oxygens_on_Si": 0.62, "share_of_its_oxygens_on_Hf": 0.43}, "Ra": {"effective_coordination_number": 5.71, "oxygen_bond_angstrom": 2.857, "share_of_its_oxygens_on_Si": 0.14, "share_of_its_oxygens_on_Hf": 1.0}}, "Si_O_Si_bridges": 42, "oxygens_on_one_Si": 12, "O_O_bonds": 0}, "structure_from_the_learned_potentials": {"cell_angstrom": [10.5, 10.5, 29.0], "elements": "O O Si O Si O O O O O Si Si O O O O O O O Si O O Si O O O O O Si O O O O Si O Si O Si O O Si O O O Si O O O Si O Si Si Si Si Si O O O O O O O O O Si Si Si Si O Si O Si Hf O O O Hf Hf O O O O O O Hf Hf O O O O O O O O O O O O O O O Hf Hf O O Hf Hf O O Hf Hf O O O Hf O O Hf Hf Hf O Hf O O O O O Hf O O Hf Hf O Hf O O O O Hf Hf O O Hf Hf Ca Ca Ca O Ca O O Ca Ra Ra O O O O Ca O", "tags": "0001001101111000001110110011010100000101011001001011111111001111100000001122122121212221211112212222221121111222212211221121211222112111121211121111111111111111", "positions_angstrom": [[3.497, 2.172, 6.272], [4.709, 10.22, 8.599], [0.591, 2.062, 8.634], [7.507, 2.609, 9.374], [2.102, 1.363, 6.282], [1.678, 7.81, 5.174], [0.879, 2.133, 10.209], [1.388, 4.601, 11.519], [9.574, 1.588, 8.29], [8.729, 0.596, 10.549], [6.882, 4.038, 9.724], [9.182, 5.194, 11.284], [5.712, 3.937, 10.82], [1.025, 2.388, 5.616], [9.637, 4.157, 6.365], [4.038, 8.484, 5.826], [7.383, 0.137, 8.241], [5.687, 0.768, 6.432], [3.407, 5.695, 12.911], [2.992, 4.883, 11.593], [9.927, 6.364, 10.458], [10.448, 8.305, 8.907], [4.319, 0.974, 9.59], [7.738, 5.115, 10.587], [1.365, 6.654, 7.554], [8.922, 6.267, 7.985], [7.871, 7.96, 9.786], [2.388, 7.953, 9.838], [2.509, 8.99, 5.932], [5.464, 2.974, 13.189], [2.26, 10.498, 5.406], [2.95, 0.566, 10.27], [4.19, 7.248, 8.202], [8.236, 1.189, 9.109], [9.948, 6.637, 5.639], [6.011, 10.142, 7.573], [7.526, 5.428, 5.945], [3.886, 7.255, 9.775], [5.747, 3.474, 6.346], [5.859, 10.082, 14.982], [4.978, 2.168, 6.886], [8.437, 9.879, 15.26], [9.004, 5.516, 12.848], [4.911, 2.234, 8.529], [9.001, 5.64, 6.493], [6.802, 7.239, 12.231], [5.216, 6.1, 6.306], [1.629, 1.094, 7.83], [9.702, 9.46, 14.277], [0.963, 3.523, 7.993], [6.992, 9.714, 16.065], [9.245, 7.231, 9.253], [4.975, 2.767, 11.697], [0.642, 3.137, 11.499], [6.744, 8.161, 10.958], [3.626, 5.762, 10.361], [5.124, 8.044, 10.502], [8.166, 5.917, 15.683], [6.573, 4.87, 8.399], [2.074, 9.091, 7.484], [7.883, 1.324, 13.09], [5.242, 1.368, 10.926], [6.852, 9.684, 11.62], [3.446, 3.313, 11.54], [8.128, 0.171, 12.027], [6.244, 4.941, 6.792], [4.938, 7.596, 6.834], [1.471, 7.997, 8.48], [6.199, 8.6, 7.106], [1.042, 6.544, 5.955], [1.518, 5.007, 5.672], [0.704, 3.779, 6.391], [8.421, 1.173, 18.366], [8.04, 0.31, 20.076], [6.4, 6.506, 22.011], [9.9, 3.983, 21.821], [8.268, 4.078, 16.743], [8.15, 5.391, 22.303], [8.146, 9.27, 23.757], [10.194, 2.258, 19.199], [6.4, 3.982, 21.819], [4.432, 1.821, 16.462], [2.899, 6.505, 22.013], [6.707, 5.61, 18.077], [4.649, 5.392, 22.303], [1.148, 0.143, 22.289], [8.153, 6.831, 23.823], [4.942, 3.172, 18.733], [9.899, 1.262, 22.003], [1.236, 5.941, 15.276], [9.879, 10.464, 17.848], [4.579, 5.284, 20.168], [4.685, 10.434, 19.958], [4.647, 9.271, 23.761], [4.65, 6.83, 23.826], [1.232, 10.336, 20.131], [6.397, 9.234, 21.807], [4.648, 4.017, 23.772], [9.9, 6.508, 22.001], [4.647, 1.575, 23.818], [9.9, 9.237, 21.805], [6.4, 7.98, 23.394], [6.411, 4.418, 19.611], [9.973, 7.915, 14.427], [2.899, 9.232, 21.807], [9.821, 6.001, 14.58], [9.858, 4.142, 19.664], [6.864, 0.143, 17.426], [5.397, 6.624, 14.413], [1.148, 5.391, 22.302], [9.9, 7.979, 23.388], [1.15, 4.017, 23.774], [1.149, 1.574, 23.82], [2.784, 10.387, 17.714], [2.899, 7.98, 23.394], [2.898, 1.258, 22.002], [2.685, 2.08, 19.267], [4.337, 3.833, 16.656], [9.899, 2.724, 23.401], [6.399, 2.724, 23.399], [2.587, 4.433, 17.826], [1.206, 4.021, 16.353], [8.148, 4.017, 23.775], [10.05, 4.667, 17.724], [2.898, 3.981, 21.818], [2.965, 4.029, 15.279], [1.176, 2.052, 16.539], [4.648, 0.142, 22.287], [1.144, 6.83, 23.823], [6.399, 1.258, 22.005], [3.226, 6.441, 14.791], [3.001, 4.003, 19.711], [8.149, 1.575, 23.822], [4.258, 1.1, 18.465], [4.234, 6.068, 16.617], [3.195, 8.37, 14.524], [1.189, 4.963, 20.125], [1.148, 9.27, 23.76], [1.032, 0.868, 18.503], [8.149, 0.145, 22.288], [8.269, 2.178, 16.299], [6.23, 4.148, 15.924], [6.199, 6.403, 16.211], [2.899, 2.724, 23.397], [1.217, 0.204, 11.498], [2.559, 0.188, 15.482], [6.345, 5.214, 12.887], [0.783, 2.137, 12.726], [6.364, 1.832, 14.831], [9.642, 3.656, 11.193], [9.891, 4.007, 15.256], [5.211, 8.64, 13.389], [2.835, 8.306, 19.486], [7.599, 8.383, 19.487], [8.218, 5.289, 20.221], [7.852, 3.229, 18.699], [0.486, 10.38, 14.556], [6.811, 8.229, 16.7], [9.822, 1.85, 14.543], [9.349, 9.735, 12.66]]}, "structure_after_r2SCAN": {"cell_angstrom": [10.5, 10.5, 29.0], "elements": "O O Si O Si O O O O O Si Si O O O O O O O Si O O Si O O O O O Si O O O O Si O Si O Si O O Si O O O Si O O O Si O Si Si Si Si Si O O O O O O O O O Si Si Si Si O Si O Si Hf O O O Hf Hf O O O O O O Hf Hf O O O O O O O O O O O O O O O Hf Hf O O Hf Hf O O Hf Hf O O O Hf O O Hf Hf Hf O Hf O O O O O Hf O O Hf Hf O Hf O O O O Hf Hf O O Hf Hf Ca Ca Ca O Ca O O Ca Ra Ra O O O O Ca O", "tags": "0001001101111000001110110011010100000101011001001011111111001111100000001122122121212221211112212222221121111222212211221121211222112111121211121111111111111111", "positions_angstrom": [[3.497, 2.172, 6.272], [4.709, 10.22, 8.599], [0.591, 2.062, 8.634], [7.506, 2.599, 9.352], [2.102, 1.363, 6.282], [1.678, 7.81, 5.174], [1.002, 2.051, 10.177], [1.484, 4.52, 11.557], [9.574, 1.588, 8.29], [8.736, 0.53, 10.507], [6.919, 4.034, 9.709], [9.319, 5.107, 11.199], [5.783, 3.939, 10.836], [1.025, 2.388, 5.616], [9.637, 4.157, 6.365], [4.038, 8.484, 5.826], [7.383, 0.137, 8.241], [5.687, 0.768, 6.432], [3.477, 5.695, 12.923], [3.089, 4.84, 11.632], [10.001, 6.349, 10.433], [10.448, 8.305, 8.907], [4.366, 0.972, 9.602], [7.854, 5.052, 10.544], [1.365, 6.654, 7.554], [8.922, 6.267, 7.985], [7.887, 7.915, 9.754], [2.399, 7.924, 9.833], [2.509, 8.99, 5.932], [5.754, 2.827, 13.156], [2.26, 10.498, 5.406], [3.036, 0.545, 10.332], [4.19, 7.248, 8.202], [8.236, 1.189, 9.109], [9.948, 6.637, 5.639], [6.011, 10.142, 7.573], [7.526, 5.428, 5.945], [3.892, 7.212, 9.777], [5.747, 3.474, 6.346], [6.344, 9.739, 14.89], [4.978, 2.168, 6.886], [8.934, 9.496, 15.13], [9.192, 5.264, 12.794], [4.911, 2.234, 8.529], [9.001, 5.64, 6.493], [6.894, 7.061, 12.156], [5.216, 6.1, 6.306], [1.629, 1.094, 7.83], [10.046, 9.099, 13.969], [0.963, 3.523, 7.993], [7.48, 9.357, 15.956], [9.271, 7.215, 9.251], [5.113, 2.723, 11.713], [0.735, 3.06, 11.446], [6.774, 8.053, 10.938], [3.632, 5.715, 10.352], [5.156, 7.962, 10.504], [8.585, 5.609, 15.617], [6.573, 4.87, 8.399], [2.074, 9.091, 7.484], [8.175, 1.075, 13.099], [5.353, 1.352, 10.888], [6.921, 9.548, 11.645], [3.583, 3.28, 11.652], [8.261, -0.031, 11.972], [6.244, 4.941, 6.792], [4.938, 7.596, 6.834], [1.471, 7.997, 8.48], [6.199, 8.6, 7.106], [1.042, 6.544, 5.955], [1.518, 5.007, 5.672], [0.704, 3.779, 6.391], [8.911, 0.735, 18.277], [8.576, -0.148, 19.952], [6.916, 6.001, 21.876], [10.416, 3.478, 21.686], [8.687, 3.72, 16.657], [8.666, 4.886, 22.168], [8.662, 8.765, 23.622], [10.699, 1.809, 19.062], [6.916, 3.477, 21.684], [4.796, 1.481, 16.281], [3.416, 6.0, 21.878], [7.228, 5.234, 18.013], [5.166, 4.887, 22.168], [1.664, -0.362, 22.154], [8.669, 6.326, 23.688], [5.42, 2.747, 18.582], [10.415, 0.758, 21.868], [1.552, 5.664, 15.357], [10.365, 10.039, 17.683], [5.07, 4.82, 20.037], [5.16, 10.036, 19.81], [5.163, 8.766, 23.626], [5.166, 6.325, 23.691], [1.71, 9.83, 19.996], [6.913, 8.729, 21.672], [5.164, 3.512, 23.637], [10.416, 6.004, 21.866], [5.164, 1.07, 23.683], [10.416, 8.732, 21.67], [6.917, 7.476, 23.258], [6.905, 3.981, 19.501], [10.365, 7.554, 14.056], [3.416, 8.727, 21.672], [10.187, 5.668, 14.489], [10.364, 3.676, 19.554], [7.34, -0.195, 17.291], [5.7, 6.252, 14.434], [1.665, 4.886, 22.167], [10.416, 7.474, 23.253], [1.666, 3.512, 23.639], [1.665, 1.07, 23.685], [3.256, 9.974, 17.572], [3.416, 7.475, 23.259], [3.415, 0.753, 21.866], [3.171, 1.618, 19.143], [4.729, 3.45, 16.541], [10.416, 2.22, 23.266], [6.915, 2.219, 23.264], [2.988, 3.907, 17.709], [1.59, 3.638, 16.227], [8.664, 3.512, 23.64], [10.498, 4.262, 17.626], [3.414, 3.476, 21.683], [3.369, 3.817, 15.164], [1.554, 1.658, 16.3], [5.164, -0.363, 22.152], [1.661, 6.325, 23.688], [6.915, 0.753, 21.87], [3.544, 6.132, 14.896], [3.498, 3.526, 19.59], [8.665, 1.07, 23.686], [4.754, 0.655, 18.302], [4.641, 5.735, 16.699], [3.538, 8.081, 14.75], [1.69, 4.493, 20.001], [1.664, 8.765, 23.625], [1.531, 0.384, 18.427], [8.665, -0.36, 22.153], [8.648, 1.844, 16.184], [6.64, 3.836, 15.86], [6.591, 6.053, 16.208], [3.415, 2.219, 23.262], [1.306, 0.105, 11.551], [2.846, -0.247, 15.38], [6.725, 4.991, 12.883], [0.841, 2.072, 12.676], [6.691, 1.531, 14.746], [9.785, 3.591, 10.964], [10.27, 3.674, 15.133], [5.453, 8.3, 13.482], [3.483, 7.83, 19.321], [8.484, 7.803, 19.418], [8.737, 4.837, 20.096], [8.334, 2.791, 18.604], [0.874, 10.022, 14.07], [7.289, 7.872, 16.601], [10.183, 1.466, 14.551], [9.49, 9.446, 12.43]]}, "run_times": ["melt and quench of 2 cells with the learned potential PET-MAD, 64 runs (160 atoms): 3,443 to 6,582 s each on 4 vCPUs (AMD EPYC, Intel Xeon).", "r²SCAN relaxation, 127 runs (160 atoms): 231 to 2,718 s each on 16 vCPUs (AMD EPYC, Intel Xeon).", "HSE06 single point, 4 runs (160 atoms): 812 to 946 s each on 16 vCPUs (Intel Xeon)."]}